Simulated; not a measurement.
{"defect": "a dangling bond on N, backed by three Ga", "passivant": "O in place of the N", "place": "1.3 Å into the GaN from interface 2, the N face, (000-1), of GaN under Al₂O₃", "stack": "Al₂O₃ on GaN(0001)", "series": ["one dangling bond's passivants (at H168, a dangling bond on N, backed by three Ga) in a stack of Al₂O₃ on GaN(0001), by the passivant", "O in place of the N on the dangling bonds in a stack of Al₂O₃ on GaN(0001)", "O in place of the X (X is the site's own atom), at the dangling bond that H168 leaves in a stack of Al₂O₃ on Al₀.₂₅Ga₀.₇₅N(0001), and in stacks of the same bonding, by the channel's share of Al"], "model": "The clean cell has 285 atoms and is 11.5 × 11.5 Å in the plane. It repeats 13 Å of GaN and 11 Å of amorphous Al₂O₃, with no vacuum. The cell is a periodic stack of 13 Å of GaN(0001), at its own r²SCAN lattice in the plane, and 11 Å of amorphous Al₂O₃, of about 3.2 g/cm³. The channel's two faces have 14 Ga–O, 12 N–Al, 3 N–H and 1 Ga–H bonds. The film has just enough oxygen to close every shell. The learned potentials NEP89 and PET-MAD melted the film and cooled it over about 110 ps, with restraints that kept the faces' chosen bonds, the layers and a small dipole, and hindered its crystallising. It was chosen from several such quenches for a clean gap and a weak field in the channel, in r²SCAN. r²SCAN made and undid 24 defects in it, to let it settle, and relaxed its atoms and its period. A real interface has many local structures, and this is only one model. The disorder of so small a cell leaves a built-in field of about 0.9 V/nm in the film, in HSE06, which shifts its levels with depth. The Al₂O₃ has partly ordered, following the crystal, with its O in five planes, so it is no true glass, though its band edges are taken as the glass's.", "method": "Plane-wave PAW DFT in our DFT code, with waves that fade out about a cutoff of 510 eV and end at 561, the one k-point (¼, ¼, ¼) and 0.01 eV of Gaussian smearing. The meta-GGA r²SCAN and the screened hybrid HSE06 each relaxed all the atoms, at a fixed lattice. The learned potential PET-MAD, which knows no charge, relaxed 12 starts of the bare defect and 16 with the passivant, and proposed their forms. Rough neutral single points, and then the relaxed states' orbitals, suggested which charges could be stable with the Fermi level between about -1.5 and 4.0 eV on HSE06's scale below. No charge past ±4 was tried, nor past ±2 in a cell that differs from the clean one only by an O atom or an added H. r²SCAN relaxed the likeliest forms, and any that were built by rule, with the charge +3, +2, +1, 0 or −1 when bare and +2, +1 or 0 with the passivant. HSE06 relaxed the lowest of them, and further starts. Each charge's lowest state was then solved again with a free spin and a search for lower electronic states. A charge counts only if it stays at the defect, and its periodic images are removed by this study's own solution of Komsa and Pasquarello's model for layered dielectrics. The single points are only of the charges that HSE06 holds. So small a cell can't show a shallow level. A layer's band edges are calculated apart, in the same functional on a k-mesh, and lined up by the potential at its inner atoms. They are the bulk material's, and lack a thin layer's confinement, though a monolayer's are those of the lone sheet. A crystal's have r²SCAN's shift from spin–orbit coupling, which nothing else has, and a glass's lie in the tails of its bands. No energy has vibrations or temperature.", "known_errors": "Against 10 measured activation energies of H₂'s reaction with dangling bonds and of the H's loss, with zero-point terms, HSE06 was 0.35 eV off on average (16% of their size). That missed our marks, but beat predicting no change between like cases. The others' mean misses were: HISS 0.36 eV (17%), r²SCAN 0.39 eV (18%). At the Si and Ge of a channel, its barriers counted from H₂ in the gas were on average 0.33 eV too low (21%), and its energies to free an H atom 0.48 eV too high (18%). Some of the measured barriers count from H₂ dissolved in the oxide, which could move that first error by 0.1 eV (6%) either way. Those are all in Si, SiGe, SiC or SiO₂, and no other material's, passivant's or step's energy was checked. r²SCAN's anharmonic X–H stretches were on average 2.6% from 12 measured ones, some of them on free surfaces. That failed our check, as it did no better between like cases than predicting no change. Against 10 measured levels of dangling bonds at Si and SiC under SiO₂, HSE06 was 0.58 eV off on average (28% of the gap). That failed our check, as it did no better between like cases than predicting no change. On Si its +1/0 levels were on average 0.31 eV too low (28%), and its 0/−1 levels 0.13 eV too high (12%). On SiC those of a C adatom over a second-layer C, which may not be the measured centre, were 2.01 eV too high (62%). On the hollow site, which was tried afterwards, its +1/0 level was 0.43 eV too low (13%), and its 0/−1 level 0.92 eV too high (28%). Against 46 measured levels of main-group defects in bulk crystals, placed in the middle of such stacks' channels, HSE06 gave a value for 43, and was 0.13 eV off on average (7% of the gap). That missed our marks, but beat predicting no change between like cases. Against 24 measured levels of transition metals placed likewise, HSE06 was 0.18 eV off on average (13% of the gap). That passed our check. Against 9 measured levels in insulators, which are less surely assigned, HSE06 gave a value for 7, and was 0.54 eV off on average (8% of the insulator's calculated gap), mostly too low. That missed our marks, but beat predicting no change between like cases. Against 36 measured valence offsets at insulators, HSE06 was 0.73 eV off on average (36% of their size), mostly too low. That missed our marks, but beat predicting no change between like cases. HSE06's isotropic hyperfine couplings were a median of 22% from 9 measured ones. That missed our marks, but beat predicting no change between like cases. This stack's HSE06 barrier for holes from GaN into amorphous Al₂O₃, at its (0001) face, is 0.65 eV (60%) under the median of 5 laboratories' measurements, which span 1.4 eV. This stack's HSE06 barrier for holes from GaN into amorphous Al₂O₃, at its (000-1) face, is 0.56 eV (28%) under one laboratory's measurement. This stack's HSE06 barrier for electrons from GaN into amorphous Al₂O₃, at its (0001) face, is 0.40 eV (18%) under one laboratory's measurement. A 4×4 k-mesh moved r²SCAN's formation energies of seven defects by up to 0.03 eV (about 1%) in a stack on Si that is 12 Å wide, and a Si vacancy's by 0.18 eV (about 5%) in one of 11 Å. The search for forms had one round unless the method says two, and it can miss a lower one, above all in a glass. After one round, a harder search put some charge over 0.1 eV lower in r²SCAN in 18 of 70 random defects, by 0.55 eV on average (19% of those formation energies) and up to 1.3. After two, a third round did so in 8 of 50 others, by 0.47 eV on average (23% of those formation energies) and up to 1.0. A state with fewer than two unpaired electrons had our DFT code's light search for lower electronic states, and its standard one lowered none of 180 such states. In 139 defects, VASP's r²SCAN levels on the same structures differed by 0.02 eV on average (0.8% of the first layer's HSE06 gap). In 73 cases drawn at random, a wider search from another seed found a passivated form over 0.1 eV lower in r²SCAN for 21, by up to 3.44 eV (74% of its binding energy). In 69 cases, VASP's r²SCAN binding energy on the same structures differed by 0.03 eV on average (0.5%).", "notes": ["With the passivant: None of the other charges that were tried gave HSE06 a deep level in that range. This cell can't show a shallow level."], "conventions": "Edges, levels and orbitals count from each functional's own valence edge of GaN, where that layer comes nearest to the bare defect. A built-in field makes that edge vary with depth, which moves any energy that changes the charge. A binding energy is what it takes to remove the passivant, and a reaction energy is negative where passivation gives energy off. An energy at an edge or at mid-gap has the Fermi level there in GaN, and each defect in its lowest held charge. Atoms keep their numbers in the clean stack, added ones follow those, and z runs across the layers. Each near atom is at its periodic image nearest the defect, so a bond may cross the cell's edge. An IAO charge is an atom's charge in our DFT code's intrinsic atomic orbitals.", "band_edges_eV": {"HSE06": {"GaN": {"valence": 0.0, "conduction": 3.21}, "amorphous Al₂O₃": {"valence": -1.45, "conduction": 3.98}}, "HISS": {"GaN": {"valence": 0.0, "conduction": 4.06}, "amorphous Al₂O₃": {"valence": -1.72, "conduction": 4.79}}, "TASK": {"GaN": {"valence": 0.0, "conduction": 3.11}, "amorphous Al₂O₃": {"valence": -1.28, "conduction": 4.83}}, "r²SCAN": {"GaN": {"valence": 0.0, "conduction": 2.36}, "amorphous Al₂O₃": {"valence": -1.18, "conduction": 3.19}}, "G₀W₀ from HSE06, in the bulk crystal, on HSE06's scale, with no like correction to the defect's levels": {"known_error": "G₀W₀'s edges aren't shown to be better than the hybrids'. It has no vertex terms or vibrations, its gap of Si is 1.41 eV, or 26% over the 1.12 measured at room temperature, and a start from r²SCAN made seven crystals' gaps 6 to 15% narrower.", "GaN": {"valence": -0.8, "conduction": 3.11}}}, "reaction_energy_at_mid-gap_eV": {"exchanging atoms with O₂ molecules and N₂ molecules": {"HSE06": -4.29, "HISS": -4.36, "r²SCAN": -4.11}}, "effect on the gap of GaN": {"bare, it has a deep level in the gap; with the passivant, it is neutral across the gap": ["HSE06", "HISS", "r²SCAN"]}, "lowest_held_charges_as_the_Fermi_level_rises_through_that_gap": {"bare": {"HSE06": ["0", "−1"], "HISS": ["0", "−1"], "TASK": ["0", "−1"], "r²SCAN": ["0", "−1"]}, "passivated": {"HSE06": ["0"], "HISS": ["0"], "r²SCAN": ["0"]}}, "charge_transition_levels_eV": {"bare": {"0/−1": {"HSE06": 1.49, "HISS": 1.93, "TASK": 0.95, "r²SCAN": 0.96}}, "passivated": "No deep level was found."}, "agreement_of_the_functionals": {"all_give_the_reaction_with_the_elements_one_sign": true, "all_give_one_effect_on_the_gap": true}, "bare_at_mid-gap_in_HSE06": [{"charge": "−1", "net_spin_moment_mu_B": 0, "atoms": [{"atom": "N6", "bonds_angstrom": {"Ga24": 1.854, "Ga20": 1.859, "Ga27": 1.86}, "bond_angles_degrees": [113.5, 113.5, 115.2], "iao_charge": -0.91, "iao_charge_in_the_clean_stack": -0.82}], "largest_move_of_a_host_atom_angstrom": {"within 5 Å": 0.12, "beyond": 0.04}, "localised_orbitals": [{"eV": 0.96, "spin": "both", "filling": 1.0, "share_on_the_near_atoms": 0.91, "largest_shares": {"N6": 0.63}}], "included_correction_for_periodic_images_eV": 0.11}], "passivated_in_HSE06": [{"charge": "0", "net_spin_moment_mu_B": 0, "atoms": [{"atom": "O286", "bonds_angstrom": {"Ga24": 1.902, "Ga27": 1.911, "Ga20": 1.916}, "bond_angles_degrees": [115.1, 115.5, 116.8], "iao_charge": -0.74}], "new_bonds_angstrom": {"Ga20–O286": 1.92, "Ga24–O286": 1.9, "Ga27–O286": 1.91}, "largest_move_of_a_host_atom_angstrom": {"within 5 Å": 0.05, "beyond": 0.02}, "included_correction_for_periodic_images_eV": 0.0, "near_atoms_angstrom": {"O286": [0.0, 0.0, 0.0], "Ga24": [1.76, 0.56, 0.47], "Ga27": [-0.43, -1.81, 0.44], "Ga20": [-1.37, 1.31, 0.28], "N35": [-1.36, 1.28, 2.27], "Ga51": [-0.03, 0.02, 2.96], "N42": [-0.45, -1.79, 2.38], "N39": [1.75, 0.53, 2.39], "N15": [3.04, -0.75, -0.11], "N9": [-2.18, -2.26, -0.21], "N10": [2.18, 2.28, -0.28], "N12": [0.86, -3.07, -0.24], "N2": [-3.1, 0.71, -0.42], "N7": [-0.94, 3.05, -0.42], "O216": [1.48, -1.52, -2.44], "O249": [-1.81, -0.64, -2.77], "Al259": [2.98, -0.78, -1.94]}}], "charges_tried_and_not_held_with_the_passivant": {"HSE06": {"+1": "a hole lay in the stack's own filled states, wholly or in part"}, "r²SCAN": {"+2": "a hole lay in the stack's own filled states, wholly or in part", "+1": "a hole lay in the stack's own filled states, wholly or in part"}}, "run_times": ["r²SCAN relaxation in our DFT code, 8 runs (284 to 285 atoms): 92 to 1,877 s each on 16 vCPUs (AMD EPYC, Intel Xeon).", "search of the defect's forms with the learned potential PET-MAD, 2 runs (284 atoms): 124 to 158 s each on 16 vCPUs (Intel Xeon).", "r²SCAN single point with a search for lower states in our DFT code, 5 runs (284 to 285 atoms): 141 to 985 s each on 16 vCPUs (AMD EPYC, Intel Xeon).", "r²SCAN rough single points on the proposed forms in our DFT code, 3 runs (284 atoms): 73 to 311 s each on 16 vCPUs (Intel Xeon).", "HSE06 relaxation in our DFT code, 2 runs (284 to 285 atoms): 342 to 488 s each on 16 vCPUs (AMD EPYC, Intel Xeon).", "HSE06 single point with a search for lower states in our DFT code (285 atoms): 611 s on 32 vCPUs (AMD EPYC).", "HSE06 relaxation in our DFT code (284 atoms): 686 s on 32 vCPUs (Intel Xeon).", "HSE06 relaxation in our DFT code, 3 runs (284 atoms): 14 to 33 s each on one H100.", "HSE06 single point with a search for lower states in our DFT code, 4 runs (284 atoms): 38 to 53 s each on one H100.", "HISS single point with a search for lower states in our DFT code, 3 runs (284 atoms): 54 to 58 s each on one H100.", "HISS single point with a search for lower states in our DFT code (285 atoms): 607 s on 32 vCPUs (AMD EPYC).", "TASK single point with a search for lower states in our DFT code, 2 runs (284 atoms): 13 to 19 s each on one H100.", "TASK single point with a search for lower states in our DFT code (285 atoms): 132 s on 16 vCPUs (AMD EPYC).", "r²SCAN relaxation in our DFT code, 4 runs (284 atoms): 11 to 18 s each on one H100.", "r²SCAN single point with a search for lower states in our DFT code (284 atoms): 13 s on one H100."]}